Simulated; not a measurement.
{"formula": "Fr2LaInCl6", "space_group": "Fm-3m", "property": "spin–orbit splittings at the band edges", "method": {"name": "r²SCAN with spin–orbit coupling", "program": "dft", "known_error": "In our tests on 11 semiconductors with no atom heavier than tellurium, r²SCAN's split-off energies were typically 5% under the measured ones (in Carrier and Wei, arXiv:cond-mat/0403409), while its gaps are usually too narrow, and its spin splittings have had only one test against measurement (Sakano et al., arXiv:1205.3005)."}, "notes": ["The bands, and so the gap, were made self-consistent with spin–orbit coupling, with no atom moved.", "The crystal has an inversion, which with time reversal keeps every level twofold, so no band's spins are split.", "The remaining notes are on the crystal's structure and ground state.", "Nearly all the compounds of Fr from which the hull is built are copies of like elements' compounds, so a missing competing phase is likelier than usual.", "The gap of a halide in r²SCAN+rVV10 is typically 25 to 35% too narrow, by our tests."], "structure": {"cell": {"a": 11.496}, "sites": [["Fr", "8c", 0.25, 0.25, 0.25], ["La", "4a", 0, 0, 0], ["In", "4b", 0.5, 0.5, 0.5], ["Cl", "24e", 0.24, 0, 0]], "relaxed_in": "r²SCAN+rVV10", "starting_structure": "a guess, made by putting other elements into a known structure and scaling its cell"}, "values": {"r²SCAN_gap_without_the_coupling_eV": 3.14, "r²SCAN_gap_with_the_coupling_eV": 3.09, "valence_top_at": "L", "conduction_bottom_at": "Γ", "valence_spin_splitting_meV": 0, "valence_spin_splitting_coefficient_α_eV_Å": 0, "conduction_spin_splitting_meV": 0, "conduction_spin_splitting_coefficient_α_eV_Å": 0}, "ground_state": {"method": "r²SCAN+rVV10", "program": "dft", "energy_above_hull_meV_per_atom": 78, "magnetic_order": "none"}, "notes_on_the_results": {"notes": ["Without the coupling, neither edge is a threefold level that lies clear of the other bands, so no split-off energy is given."]}, "run_times": {"this_property": ["r²SCAN single point, 2 runs (10 atoms): 5 s (3×3×3 k-mesh) and 13 s (5×5×5 k-mesh) on 4 vCPUs.", "r²SCAN single point with band energies, 2 runs (10 atoms, 3×3×3 k-mesh): 20 s (bands at 13 k-points) and 25 s (bands at 22 k-points) on 4 vCPUs (Intel Xeon).", "r²SCAN+SOC single point with band energies (10 atoms, 3×3×3 k-mesh, with a search for the band edges over many further k-points): 2.0 min on 16 vCPUs (Intel Xeon).", "Together these used 37 vCPU-minutes."]}}